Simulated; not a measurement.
{"formula": "Ba2Ta2O7", "space_group": "Cmcm", "property": "relaxed structure and formation energy", "method": {"name": "r²SCAN", "program": "our DFT code", "known_error": "On oxides and halides in our tests, it missed measured formation enthalpies by 0.07 eV per atom and volumes by 1% on average. Its competing phases and elements may have used any of our builds. Put on one zero, their energies agreed within 0.13 meV per atom in nine of ten, but about one magnetic run in fifty ended in another state."}, "notes": ["A learned potential took the relaxation's first steps, and DFT finished it. No distortion of lower symmetry was looked for, except any that an order of spins or orbitals brings, so the crystal may be unstable against one.", "The values with spin–orbit coupling rest on a further run, with no atom moved. All the others leave it out.", "The hull is built from a list of measured and predicted phases of these elements, in the same method. Most of those were relaxed by a learned potential and then loosely by DFT, which in a few left the potential's cell as it was.", "In our tests the cohesive energies of 22 transition metals missed by 0.4 eV per atom on average, and a compound carries its elements' errors in proportion.", "A label such as Ba1 counts that element's sites, in the structure's order.", "The formation energy is relative to bcc Ba, bcc Ta and O₂ molecules.", "The relaxed crystal is itself among the listed phases, one from the Materials Project.", "In a wide-gap oxide of Ti, V, Nb, Ta, Mo or W, the gap in r²SCAN is typically 0 to 15% below the measured edge of absorption, by our tests."], "structure": {"cell": {"a": 4.042, "b": 27.365, "c": 5.882}, "sites": [["Ba", "4c", 0, 0.2962, 0.25], ["Ba", "4c", 0, 0.5528, 0.25], ["Ta", "4c", 0, 0.1614, 0.25], ["Ta", "4c", 0, 0.9436, 0.25], ["O", "4a", 0, 0, 0], ["O", "4c", 0, 0.45, 0.25], ["O", "4c", 0, 0.6518, 0.25], ["O", "8f", 0, 0.1012, 0.5022], ["O", "8f", 0, 0.2071, 0.022]], "relaxed_in": "r²SCAN", "before_relaxation": {"source": "a calculated one from the Materials Project", "space_group": "Cmcm", "cell": {"a": 4.052, "b": 27.386, "c": 5.914}, "sites": [["Ba", "4c", 0, 0.2973, 0.25], ["Ba", "4c", 0, 0.5528, 0.25], ["Ta", "4c", 0, 0.1617, 0.25], ["Ta", "4c", 0, 0.9434, 0.25], ["O", "4a", 0, 0, 0], ["O", "4c", 0, 0.4498, 0.25], ["O", "4c", 0, 0.652, 0.25], ["O", "8f", 0, 0.1015, 0.5032], ["O", "8f", 0, 0.2075, 0.0233]]}}, "values": {"formation_energy_eV_per_atom": -3.293, "energy_above_hull_meV_per_atom": 14, "cohesive_energy_eV_per_atom": 6.92, "band_gap_eV": 3.46, "gap_is_direct": true, "least_direct_gap_eV": 3.46, "density_g_per_cm3": 7.64, "volume_Å3_per_atom": 14.79, "magnetic_order": "none", "formation_energy_with_spin_orbit_eV_per_atom": -3.29, "band_gap_with_spin_orbit_eV": 3.38, "least_direct_gap_with_spin_orbit_eV": 3.38, "dimensions_of_bonding": 3, "is_polar": false, "nearest_neighbours_Å": {"Ta–O": 1.83, "Ba–O": 2.58}, "neighbours": {"Ba1": "8 O (4 at 2.58, 2 at 2.78 and 2 at 3.27 Å) [4 more O at 3.75 Å]", "Ba2": "12 O at 2.71 to 2.94 Å [BaO₁₂ cuboctahedron]", "Ta1 and Ta2": "6 O at 1.83 to 2.22 Å [TaO₆ octahedron, uneven bonds, angles 84 to 100°]", "O1": "2 Ta at 2.13 Å (180° apart) and 4 Ba at 2.89 Å", "O2": "2 Ta at 2.03 Å (170° apart) and 3 Ba (1 at 2.81 and 2 at 2.94 Å)", "O3": "2 Ta at 2.04 Å (165° apart) and 3 Ba (1 at 2.71 and 2 at 3.27 Å)", "O4": "2 Ta at 1.90 and 2.22 Å (172° apart) and 2 Ba at 2.84 Å", "O5": "1 Ta at 1.83 Å and 3 Ba (2 at 2.58 and 1 at 2.78 Å)"}, "shortest_distances_of_other_pairs_Å": {"Ba–Ta": 3.57}, "lowest_mixture_of_other_formulas": [{"formula": "Ba5Ta4O15", "space_group": "P-3m1", "share_of_atoms": 0.727, "formation_energy_eV_per_atom": -3.315, "structure_is_from": "the Materials Project"}, {"formula": "BaTa2O6", "space_group": "Pbam", "share_of_atoms": 0.273, "formation_energy_eV_per_atom": -3.283, "structure_is_by_analogy": true}], "energy_above_that_mixture_meV_per_atom": 14}, "notes_on_the_results": {"notes": ["Through its 8 O, Ba1 shares edges with 6 Ba and 5 Ta, and corners with 4 Ba. Through its 12 O, Ba2 shares faces with 4 Ba and 8 Ta, and corners with 8 Ba. Through its 6 O, Ta1 shares faces with 2 Ba, edges with 5 Ba, and corners with 4 Ta (Ta–O–Ta 165 to 172°). Through its 6 O, Ta2 shares faces with 6 Ba, and corners with 6 Ta (Ta–O–Ta 170 to 180°).", "Only estimates put some other structures of this formula higher, so one may still be lower. They rest partly on a stored DFT result in VASP's r²SCAN, shifted by a fit to the scale of our DFT code's r²SCAN, and partly on a structure that a learned potential relaxed, and DFT didn't. The nearest are in space groups Cmc2_1 and Imma, and are estimated to lie about 5 and 40 meV per atom higher.", "No moments survive from a start with parallel spins.", "The band gap is direct, at Γ."]}, "run_times": {"relaxation_and_ground_state": ["The learned potential PET-MAD, first guess at the structure, which DFT may not use (22 atoms): 11 s on 4 vCPUs (AMD EPYC).", "Our DFT code, r²SCAN single point (22 atoms, 40 k-points, spin-polarised): 3 s on one H100 GPU.", "Our DFT code, r²SCAN single point, 2 runs (22 atoms): 9 s (20 k-points) and 27 s (189 k-points) on 4 vCPUs.", "Our DFT code, r²SCAN relaxation (22 atoms, 40 k-points, 8 steps): 43 s on 4 vCPUs (Intel Xeon Platinum 8259CL).", "Our DFT code, r²SCAN single point with band energies, 2 runs (22 atoms, 40 k-points): 17 s (bands at 43 k-points) and 18 s (bands at 11 k-points) on 4 vCPUs.", "Our DFT code, r²SCAN+SOC single point with band energies (22 atoms, 20 k-points, bands at 10 k-points): 33 s on 4 vCPUs (Intel Xeon Gold 6455B).", "Together these used 11 vCPU-minutes and 3 s of an H100."]}}